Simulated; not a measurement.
{"series": "Ru(chd)* → Ru* + chd* (chd is 1,3-cyclohexadiene, C6H8), on the clean faces of conductors", "what_changes": "the face", "about": "These values are gathered from the members' own records, and the series may have further members that aren't given here. A pair of members is compared in the methods that have both. The methods disagree on it if two put it in opposite orders, each by more than any stated margin, and it's otherwise too close to tell if one is within that margin. Signs are counted likewise. A percentage is null where the mean size is within the margin. Agreement between methods doesn't show that they're right.", "quantities": [{"quantity": "the reaction's energy, in eV", "methods_and_checks": ["Plane-wave PAW DFT. rev-vdW-DF2 made the structures and vibrations, from starts that learned potentials proposed, and r²SCAN+rVV10, optB88-vdW and RPBE are single points on those structures. optB88-vdW is close kin to rev-vdW-DF2, so their agreement shows little, and RPBE has no dispersion, so it binds large fragments too weakly. A star marks what is adsorbed. Each fragment is alone in its cell on a clean face, where a film that grows is crowded and rough. Energies are electronic, with no zero-point energy unless they say so. Against 9 binding energies of H, O and small molecules on Ru, Rh and Ir, derived from measurements, the mean absolute error was 0.33 eV (29% of the mean size) in rev-vdW-DF2, 0.49 (43%) in r²SCAN+rVV10, 0.33 (29%) in optB88-vdW and 0.29 (25%) in RPBE. In rev-vdW-DF2, all of them were too strong. RPBE's error is mostly that of NH₃ and two alkanes, which it binds too weakly or not at all. In rev-vdW-DF2, 7 differences between them of over 0.2 eV (0.61 on average) were 25% off, and 100% had the right sign. So rev-vdW-DF2 missed our pass mark (0.2 eV and 25%, with differences under 50% off and 85% right in sign). Trends between faces are barely tested. No measured case had a halogen, a precursor or a large ligand, or was on Mo or a compound. In all 26 whole reactions that were checked against tabulated enthalpies (of metal halides, carbonyls and RuO₄), all four methods put the way from the gaseous precursor to the film too far uphill, by a mean 1.6 to 1.9 eV a molecule (47% to 57% of the mean size). Their spread doesn't show this error, and how it's shared among the steps is unknown."], "members": [{"member": "CsCl-type RuSi(110)", "rev-vdW-DF2": 1.04, "r²SCAN+rVV10": 0.96, "optB88-vdW": 1.1, "RPBE": 1.47}, {"member": "Ru(0001)", "rev-vdW-DF2": -0.15, "r²SCAN+rVV10": -0.24, "optB88-vdW": -0.01, "RPBE": 0.55}, {"member": "Ru(10-11)", "note": "Ru(chd)* has a ring that lies on the slab, and holds its Ru by only one carbon, so it's well on the way to splitting.", "rev-vdW-DF2": -0.17, "r²SCAN+rVV10": -0.22, "optB88-vdW": -0.03, "RPBE": 0.17}, {"member": "Ru(10-15)", "rev-vdW-DF2": 0.02, "r²SCAN+rVV10": 0.07, "optB88-vdW": -0.05, "RPBE": -0.04}, {"member": "RuAl(100)", "rev-vdW-DF2": 0.91, "r²SCAN+rVV10": 1.27, "optB88-vdW": 0.73, "RPBE": 0.86}, {"member": "RuAl(110)", "rev-vdW-DF2": 0.25, "r²SCAN+rVV10": 0.31, "optB88-vdW": 0.32, "RPBE": 0.66}], "agreement": {"margin": 0.05, "all methods but RPBE": {"on_each_member's_sign": {"agree": 3, "disagree": 0, "too_close_to_tell": 3}, "on_each_pair's_order": {"agree": 11, "disagree": 1, "too_close_to_tell": 3}}, "all methods": {"on_each_member's_sign": {"agree": 3, "disagree": 2, "too_close_to_tell": 1}, "on_each_pair's_order": {"agree": 11, "disagree": 3, "too_close_to_tell": 1}}, "r²SCAN+rVV10 against rev-vdW-DF2": {"on_each_member's_sign": {"agree": 5, "disagree": 0, "too_close_to_tell": 1}, "on_each_pair's_order": {"agree": 13, "disagree": 1, "too_close_to_tell": 1}, "mean_difference": 0.0417, "mean_absolute_difference_as_percent_of_the_mean_size": 27.2, "mean_absolute_difference_in_changes_between_members_as_percent_of_their_mean_size": 29.3}, "optB88-vdW against rev-vdW-DF2": {"on_each_member's_sign": {"agree": 3, "disagree": 0, "too_close_to_tell": 3}, "on_each_pair's_order": {"agree": 12, "disagree": 0, "too_close_to_tell": 3}, "mean_difference": 0.0267, "mean_absolute_difference_as_percent_of_the_mean_size": 26.0, "mean_absolute_difference_in_changes_between_members_as_percent_of_their_mean_size": 23.7}, "RPBE against rev-vdW-DF2": {"on_each_member's_sign": {"agree": 3, "disagree": 2, "too_close_to_tell": 1}, "on_each_pair's_order": {"agree": 12, "disagree": 2, "too_close_to_tell": 1}, "mean_difference": 0.295, "mean_absolute_difference_as_percent_of_the_mean_size": 78.3, "mean_absolute_difference_in_changes_between_members_as_percent_of_their_mean_size": 56.1}}}, {"quantity": "the barrier, as the rise from the reactants to the highest of them, the top and the products, in eV", "methods_and_checks": ["Plane-wave PAW DFT. rev-vdW-DF2 made the structures and vibrations, from starts that learned potentials proposed, and r²SCAN+rVV10, optB88-vdW and RPBE are single points on those structures. optB88-vdW is close kin to rev-vdW-DF2, so their agreement shows little, and RPBE has no dispersion, so it binds large fragments too weakly. A star marks what is adsorbed. Each fragment is alone in its cell on a clean face, where a film that grows is crowded and rough. Energies are electronic, with no zero-point energy unless they say so. Against 15 barriers of small molecules on Ru, Rh, Ir and NiAl, derived from measurements (three are those of functionals that match molecular beams, one of them RPBE), the mean absolute error was 0.41 eV (46% of the mean size) in rev-vdW-DF2, 0.50 (55%) in r²SCAN+rVV10, 0.35 (39%) in optB88-vdW and 0.16 (18%) in RPBE. On average rev-vdW-DF2 put the 7 from the gas 0.56 eV (77%) too low, the 5 splittings on the surface 0.29 eV (31%) too low and the 3 recombinations 0.28 eV (22%) too high. In rev-vdW-DF2, 29 differences between them of over 0.2 eV (0.87 on average) were 58% off, and 86% had the right sign. So rev-vdW-DF2 missed our pass mark (0.2 eV and 25%, with differences under 50% off and 85% right in sign). RPBE met it. Trends between faces are barely tested. No measured case had a halogen, a precursor or a large ligand, or was on Mo or a silicide. In all 26 whole reactions that were checked against tabulated enthalpies (of metal halides, carbonyls and RuO₄), all four methods put the way from the gaseous precursor to the film too far uphill, by a mean 1.6 to 1.9 eV a molecule (47% to 57% of the mean size). Their spread doesn't show this error, and how it's shared among the steps is unknown."], "members": [{"member": "CsCl-type RuSi(110)", "note": "On the lowest proposed path DFT couldn't converge this step's saddle, so the barrier is only an estimate, which may be too high or too low.", "rev-vdW-DF2": 2.0, "r²SCAN+rVV10": 2.05, "optB88-vdW": 1.96, "RPBE": 2.36}, {"member": "Ru(0001)", "rev-vdW-DF2": 0.52, "r²SCAN+rVV10": 0.47, "optB88-vdW": 0.64, "RPBE": 1.25}, {"member": "Ru(10-11)", "note": "Ru(chd)* has a ring that lies on the slab, and holds its Ru by only one carbon, so it's well on the way to splitting.", "r²SCAN+rVV10": 1.26, "optB88-vdW": 1.31, "RPBE": 1.32}, {"member": "Ru(10-15)", "rev-vdW-DF2": 0.58, "r²SCAN+rVV10": 0.64, "optB88-vdW": 0.52, "RPBE": 0.56}, {"member": "RuAl(100)", "note": "On the lowest proposed path DFT couldn't converge this step's saddle, so the barrier is only an estimate, which may be too high or too low.", "rev-vdW-DF2": 1.69, "r²SCAN+rVV10": 1.98, "optB88-vdW": 1.58, "RPBE": 1.76}, {"member": "RuAl(110)", "rev-vdW-DF2": 0.92, "r²SCAN+rVV10": 0.98, "optB88-vdW": 0.9, "RPBE": 1.22}]}]}